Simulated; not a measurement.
{"formula": "Zr2VSi2", "space_group": "P4/mbm", "property": "magnetic moments under pressure", "method": {"name": "r²SCAN, from cells of slightly less and more volume with the shape and atoms relaxed, at 0 K", "program": "dft", "known_error": "In our tests of r²SCAN on three strongly magnetic metals, the net moment's fall with pressure was within 12% of the measured one in two of them, but three times too small in YFe₂, and in 29 crystals whose d ln m/d ln V was 1 or more, another meta-GGA found no magnetic order in half, and typically differed by a factor of two in the rest."}, "notes": ["The remaining notes are on the crystal's structure and ground state.", "r²SCAN can give a metal moments that are too large, or that the real one lacks, and can choose the wrong order."], "values": {"log_moment_slope_with_log_volume": 3.07, "hydrostatic_bulk_modulus_GPa": 143}, "structure": {"cell": {"a": 6.696, "c": 3.817}, "sites": [["Zr", "4g", 0.1742, 0.6742, 0], ["V", "2b", 0, 0, 0.5], ["Si", "4h", 0.372, 0.872, 0.5]], "relaxed_in": "r²SCAN", "starting_structure": "a calculated one from the Alexandria database"}, "ground_state": {"method": "r²SCAN", "program": "dft", "energy_above_hull_meV_per_atom": 57, "magnetic_order": "antiferromagnetic"}, "notes_on_the_results": {"notes": ["With 2% less and more volume (steps of 0.02 in ln V), and the shape and atoms relaxed, in the same magnetic order, the pressure changes by +2.99 and −2.75 GPa, which is a bulk modulus of 143 GPa. Each 1% of volume changes a by 0.32% and c by 0.36%.", "The integral of the spin density's size, which is 0.40 μB per atom, changes by −6.16% when squeezed and by +6.13% when stretched, so d ln m/d ln V is 3.07."]}, "run_times": {"this_property": ["r²SCAN relaxation in a fixed cell, 6 runs (20 atoms, 256 k-points, spin-polarised): from 77 s to 2.2 min (both of those: 4 steps) on 16 vCPUs, summing to 10 min."]}}